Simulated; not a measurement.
{"formula": "Fe2CoZnC", "space_group": "C2/m", "property": "magnetic ground state among collinear orders", "method": {"name": "r²SCAN", "program": "dft", "known_error": "On metals of V to Ni other than oxides and halides in our tests, it told rightly whether a magnet has a net moment or is an antiferromagnet in 82 of 96, made strong magnets' net moments 14% too large on average, and gave moments to 13 of 22 that have no magnetic order. Its competing phases and elements may have used any of our builds. Put on one zero, their energies agreed within 0.13 meV per atom in nine of ten, but about one magnetic run in fifty ended in another state."}, "notes": ["The moments are spins alone, and a site's is that within a sphere whose radius is about 0.4 of its atom's shortest bond.", "r²SCAN puts the magnetic metals Cr, Fe and Co too low in energy beside many of their compounds, so one that has been made can seem unstable, most of all where that element is among its competing phases.", "Plain r²SCAN's moments in the antiferromagnetic metals that we tested were about right where the measured ones are large, but 1 to 2 μB too high where those are about 2 μB or less. Plain r²SCAN also gives moments, small or large, to many metals that have no magnetic order."], "caution": "Some of these results are doubtful; see the notes after them.", "values": {"magnetic_order": "antiferromagnetic", "kind_of_order_is_decided_in_this_method": true, "net_moment_μB_per_formula_unit": 0.0, "site_moments_μB": {"Fe": [2.32, -2.32], "Co": [1.36, -1.36]}, "list_of_orders": [{"order": "the ground state's order (spins opposed in half of the Co–Fe pairs at 2.68 Å, half of the Fe–Fe pairs at 2.69 Å and all at 3.77 Å)", "energy_meV_per_magnetic_atom": -0.7}, {"order": "parallel spins", "energy_meV_per_magnetic_atom": 0}, {"order": "spins opposed in 1/4 of the Co–Fe pairs at 2.68 Å, 1/4 of the Fe–Fe pairs at 2.69 Å and half at 3.77 Å", "energy_meV_per_magnetic_atom": 11.3}, {"order": "Co opposed to Fe (spins opposed in all of the Co–Fe pairs at 2.68 Å, none of the Fe–Fe pairs at 2.69 Å and none at 3.77 Å)", "energy_meV_per_magnetic_atom": 56}]}, "structure": {"cell": {"a": 5.537, "b": 5.27, "c": 3.776, "beta": 91.98}, "sites": [["Fe", "4e", 0.25, 0.25, 0], ["Co", "2c", 0, 0, 0.5], ["Zn", "2d", 0, 0.5, 0.5], ["C", "2a", 0, 0, 0]], "relaxed_in": "r²SCAN", "starting_structure": "a calculated one from the Alexandria database"}, "ground_state": {"method": "r²SCAN", "program": "dft", "energy_above_hull_meV_per_atom": 219}, "notes_on_the_results": {"notes": ["By their coarse meshes of k-points, the list's energies can be several meV off.", "The crystal's relaxation began in space group P4/mmm with 5 atoms in the primitive cell, and didn't keep that symmetry.", "Spins are parallel out to 2.65 Å, and opposed in all of the Co–Fe pairs at 2.72 Å and in all of the Fe–Fe pairs at 2.77 Å.", "This is the lowest state found from 15 collinear starts. The list's distances and energies, per Fe or Co atom, are from rougher runs with fewer k-points, on the structure relaxed from parallel spins. With the two compared states relaxed and with the full k-points, this state lies 15.7 meV per Fe or Co atom below parallel spins. The list leaves out further states, from +17.8 up.", "This order ends lower than in the list, after a relaxation that strains the crystal by up to 3.7%."]}}